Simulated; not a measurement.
{"step": "Si2H6* → SiH3SiH2* + H*", "covered_by": "N(CH3)2*, 5 in the cell, or 4.5 a nm²", "face": "Mo(110)", "about": "Part of a network of reactions for the thermal atomic layer deposition of Mo on itself. The slab was cut from the crystal at rev-vdW-DF2's lattice (a = 3.149 Å), and is 6.7 Å thick, with its lowest 50% of atoms held. In rev-vdW-DF2's tests of this slab with Cl, CO and an adatom, a finer k-mesh than the energies' moved an energy of adsorption by up to 0.03 eV (1.5%), a wider cell (where the site was the same) by 0.02 eV (0.8%), and more held layers by 0.02 eV (0.9%), where the percentages are of those energies' mean size. ", "method": "Plane-wave PAW DFT in our DFT code. rev-vdW-DF2 made the structures and vibrations, from starts that learned potentials proposed, and r²SCAN+rVV10, optB88-vdW and RPBE are single points on those structures. optB88-vdW is close kin to rev-vdW-DF2, so their agreement shows little. RPBE has no dispersion, so it binds large fragments too weakly, to the slab and to each other. A star marks what is adsorbed. Energies are electronic, with no zero-point energy unless they say so. PET-MAD ran with D3 dispersion. The slab is Mo64, with its lowest 32 atoms held, in a cell of 1.12 nm² by 27.5 Å, with a dipole correction. Its k-mesh is 2×2 shifted for structures and 3×3 for energies, which are extrapolated from a Gaussian smearing of 0.2 eV. Each energy had a search for lower electronic states. rev-vdW-DF2's also tested for a magnet, and the other methods have spin only where it found one. In a bond or a structure the slab's atoms are marked (s) and the layer's (l), and z is from the slab's highest atom under the layer alone. Atoms count as bonded within 1.22 times the sum of their covalent radii plus 0.1 Å, and hollows of different stacking aren't told apart. Wavenumbers are with the slab held still, so by the reduced mass the stretch of a bond to one of its atoms is too low, by up to about half where that atom is much the lighter. The layer is held still too, so the stretch of a heavy atom's bond to one of its light atoms can be several times too low. The layer's copies are spectators, and whatever the equation names is added to them. Every structure has that same count, which stay whole on the slab but are arranged anew, and its energy is taken against the layer alone, as its own search arranged it, which needn't be the lowest way. What is added can squeeze the spectators into the rest of a small cell, which can cost more than on a wide face at this coverage. Only a metal atom that is added, bare or in a complex, may bond to spectators, and not if one of its ligands is their like. Any other bond to one counts as another species, and so as another step. Whether such a layer would form, or last at a process's temperature, isn't tested here. Each reactant and product is at its lowest found, in a cell of its own with the whole layer. But Si2H6* was sought by landing the free molecule, so a lower form may lie behind a barrier. A path may pass through such a form, and the values still count from the given one.", "the_layer_alone_in_rev-vdW-DF2": {"copies_by_their_bonds": {"N to 2 Mo": 3, "H to 1 Mo; N to 2 Mo": 2}}, "search": "The learned potential PET-MAD began 18 scans and 40 guesses with the bonds half made, tried tops in 48 further arrangements of the spectators, and refined the lowest. DFT tried 2 of its lowest paths, and a lower one may exist. Moves between sites, of the spectators too, are taken to be faster than the step.", "known_errors": ["Against 15 barriers of small molecules on Ru, Rh, Ir and NiAl, derived from measurements (three are those of functionals that match molecular beams, one of them RPBE), the mean absolute error was 0.41 eV (46% of the mean size) in rev-vdW-DF2, 0.50 (55%) in r²SCAN+rVV10, 0.35 (39%) in optB88-vdW and 0.16 (18%) in RPBE. On average rev-vdW-DF2 put the 7 from the gas 0.56 eV (77%) too low, the 5 splittings on the surface 0.29 eV (31%) too low and the 3 recombinations 0.28 eV (22%) too high. In rev-vdW-DF2, 29 differences between them of over 0.2 eV (0.87 on average) were 58% off, and 86% had the right sign. So rev-vdW-DF2 missed our pass mark (0.2 eV and 25%, with differences under 50% off and 85% right in sign). RPBE met it. Trends between faces are barely tested. No measured case had a halogen, a precursor or a large ligand, or was on Mo or a silicide.", "That check is of clean faces. Among spectators only two values were checked, water's binding among O on Ru and CO's barrier to burning among O on Rh (with 0.44 of a layer, against the measured 0.5), and the mean absolute error was 0.18 eV (20% of the mean size) in rev-vdW-DF2, 0.33 (37%) in r²SCAN+rVV10, 0.18 (21%) in optB88-vdW and 0.27 (30%) in RPBE. These are too few for a pass.", "A lower arrangement may exist. A fragment that is no step's reactant has seldom had such a start.", "Of 161 random states and tops on covered faces, a search twice as long from another seed found one lower by over 0.1 eV for 29 (18%), by 1.12 eV at most, and only a higher one for 25. It found one for 1 of the 2 that had none.", "In 14 random cases with no spin in the narrower cells, VASP's r²SCAN+rVV10 gave the saddles' heights over their two ends within 0.008 eV of this program's on average (1.0% of their mean size), and 0.04 eV at worst."], "outcome": "The top is a saddle that was converged on DFT's forces, with a negative curvature along its mode. DFT relaxations from its two sides gave the structures before and after it. Those could stop at 0.05 eV/Å, so either may be a shelf and no true minimum. The saddle's mode hardly changes the reacting Si–H distance, so it's mainly another motion, such as a turn, a slide or an approach to the slab.", "top_above_the_reactants_eV": {"covered": {"rev-vdW-DF2": 0.91, "r²SCAN+rVV10": 0.85, "optB88-vdW": 0.96, "RPBE": 1.64, "range": "0.79 eV, 72% of their mean size (0.11 eV without RPBE)"}}, "top_above_the_free_molecule_eV": {"covered": {"rev-vdW-DF2": 0.59, "r²SCAN+rVV10": 0.51, "optB88-vdW": 0.51, "RPBE": 1.87, "range": "1.36 eV, 156% of their mean size (0.08 eV without RPBE)", "signs": "agree"}}, "top_above_the_products_eV": {"covered": {"rev-vdW-DF2": 2.73, "r²SCAN+rVV10": 3.01, "optB88-vdW": 2.52, "RPBE": 2.65, "range": "0.49 eV, 18% of their mean size (0.49 eV without RPBE)"}}, "reaction_energy_eV": {"covered": {"rev-vdW-DF2": -1.82, "r²SCAN+rVV10": -2.16, "optB88-vdW": -1.56, "RPBE": -1.01, "range": "1.15 eV, 70% of their mean size (0.60 eV without RPBE)", "signs": "agree"}}, "rates": {"about": "By transition-state theory, at kT/h over the highest in free energy of the top and the two sides, with no tunnelling, diffusion or count of equivalent paths. Where two fragments meet, a constant is per site, and is to be multiplied by both coverages. The adsorbate's atoms vibrate harmonically on a rigid slab, with imaginary modes and those under 50 cm⁻¹ raised to that, which understates the entropy of what is loosely bound. They leave out the layer's own vibrations and the entropy of its arrangements.", "°C": [200, 300, 400], "forward": {"rev-vdW-DF2_zero_point_change_to_the_top_eV": -0.01, "rev-vdW-DF2_prefactor_over_the_top_at_300_°C_per_s": "9.8e+10", "log10_rate_constant_per_s": {"rev-vdW-DF2": [1.5, 3.1, 4.3], "r²SCAN+rVV10": [2.2, 3.7, 4.7], "optB88-vdW": [1.0, 2.7, 3.9], "RPBE": [-6.3, -3.3, -1.2], "range": [8.5, 7.0, 5.9], "range_without_RPBE": [1.2, 1.0, 0.8]}}, "backward": {"rev-vdW-DF2_zero_point_change_to_the_top_eV": 0.03, "rev-vdW-DF2_prefactor_over_the_top_at_300_°C_per_s": "3.3e+13", "log10_rate_constant_per_s": {"rev-vdW-DF2": [-15.9, -10.7, -7.0], "r²SCAN+rVV10": [-18.8, -13.1, -9.1], "optB88-vdW": [-13.6, -8.8, -5.5], "RPBE": [-15.1, -10.0, -6.5], "range": [5.2, 4.3, 3.6], "range_without_RPBE": [5.2, 4.3, 3.6]}}, "from_the_gas": {"about": "Of an ideal gas that is trapped at every collision, and then either leaves or takes this step, on 15 sites a nm². It assumes a free way to where the path begins, which may be a ready hole in the layer, so the real chance may be orders of magnitude lower.", "collisions_per_site_and_s_at_10_Pa": [10000.0, 9300.0, 8600.0], "log10_chance_per_collision_if_the_way_in_is_free": {"rev-vdW-DF2": [-10.8, -9.6, -8.7], "r²SCAN+rVV10": [-9.9, -8.9, -8.1], "optB88-vdW": [-10.0, -8.9, -8.1], "RPBE": [-24.5, -20.9, -18.3], "range": [14.6, 12.0, 10.2], "range_without_RPBE": [0.9, 0.7, 0.6]}}}, "in_rev-vdW-DF2": {"apart": {"Si2H6*": "it lies clear of the slab", "H*": "H to 3 Mo", "SiH3SiH2*": "Si to 4 Mo; H to 1 Mo (×2)"}, "along_the_path": {"before": {"eV_against_the_top_on_the_structures_mesh": -0.9, "parting_Si1–H4_Å": 1.49, "bonded": "it lies clear of the slab"}, "top": {"eV_against_the_top_on_the_structures_mesh": 0.0, "parting_Si1–H4_Å": 1.58, "bonded": "H to 1 Mo"}, "after": {"eV_against_the_top_on_the_structures_mesh": -2.19, "parting_Si1–H4_Å": 2.74, "bonded": "Si to 3 Mo; H to 1 Mo (×2); H to 3 Mo"}}, "at_the_top": {"bonds_to_the_slab_Å": {"H4–Mo(s)": [2.15]}, "own_bonds_Å": {"Si1–H2": 1.48, "Si1–H3": 1.49, "Si1–H4": 1.58, "Si1–Si5": 2.36, "Si5–H6": 1.5, "Si5–H7": 1.5, "Si5–H8": 1.5}, "bader_charge_e": -0.11, "bader_charges_e": {"Si1": 1.88, "H2": -0.66, "H3": -0.65, "H4": -0.63, "Si5": 1.9, "H6": -0.65, "H7": -0.65, "H8": -0.65}, "work_function_eV": {"the_layer_alone": 3.07, "with_it": 3.26}, "wavenumbers_cm-1": "73i 75 80 117 141 168 353 405 445 479 580 652 724 846 872 914 916 963 1471 2128 2142 2154 2171 2230", "to_the_nearest_spectators_Å": ["H2–H(l) 1.98", "Si1–H(l) 2.49", "H7–H(l) 2.62"], "structure_Å": "Si1 0.00 0.00 3.03; H2 0.98 1.10 3.17; H3 -1.35 0.60 3.16; H4 0.28 -0.72 1.65; Si5 0.32 -1.48 4.84; H6 1.59 -1.18 5.55; H7 0.37 -2.91 4.40; H8 -0.81 -1.35 5.82; Mo(s) -0.67 -0.61 -0.28; H(l) 1.78 2.57 2.10; H(l) -2.13 -1.26 3.30; H(l) -0.58 -4.12 2.27"}}, "notes": ["In RPBE the reactant lies above the free molecule at this structure, so barriers and rates from that state mean little there."], "doubts": ["Some of these results are doubtful; see the notes after them."], "notes_on_the_results": {"doubts": ["On PET-MAD 22 of 56 starts of Si2H6* broke up, so it may split where it reaches the slab, as most of those starts put it in a ready hole in the layer. Its state is only the lowest that stayed whole.", "In rev-vdW-DF2 2 of 4 starts of SiH3SiH2* didn't stay as they were. The lowest of those became SiH3SiH* + H*, 0.48 eV below the given state, which may be short-lived."]}, "run_times": ["a search for a fragment's layers with the learned potential PET-MAD (136 atoms): 2,316 s on 16 vCPUs (AMD EPYC).", "anneals by molecular dynamics, and relaxations with a learned potential, and not DFT (109 atoms): 113 s on one shared H100.", "relaxations with a learned potential, and not DFT (109 atoms): 2 s on one shared H100.", "rev-vdW-DF2 relaxation of a slab in our DFT code, 4 runs (109 atoms): 74 to 183 s each on 16 vCPUs (AMD EPYC).", "rev-vdW-DF2 single point on a slab in our DFT code, with a search for lower electronic states, 4 runs (109 to 117 atoms): 34 to 474 s each on 16 vCPUs (AMD EPYC).", "a search for a fragment's poses with the learned potential PET-MAD (72 atoms): 119 s on 16 vCPUs (AMD EPYC).", "a search for a fragment's poses among spectators with the learned potential PET-MAD (117 atoms): 558 s on 16 vCPUs (AMD EPYC).", "a search for a step's saddles with the learned potential PET-MAD (117 atoms): 2,796 s on 16 vCPUs (AMD EPYC).", "rev-vdW-DF2 search for a saddle and its ends in our DFT code, with the learned potential PET-MAD choosing the steps (117 atoms): 1,175 s on 16 vCPUs (AMD EPYC).", "r²SCAN+rVV10 single point on a slab in our DFT code, with a search for lower electronic states, 2 runs (109 to 117 atoms): 239 to 282 s each on 16 vCPUs (AMD EPYC).", "optB88-vdW single point on a slab in our DFT code, with a search for lower electronic states, 2 runs (109 to 117 atoms): 78 to 111 s each on 16 vCPUs (AMD EPYC).", "RPBE single point on a slab in our DFT code, with a search for lower electronic states, 2 runs (109 to 117 atoms): 77 to 81 s each on 16 vCPUs (AMD EPYC).", "rev-vdW-DF2 force constants of an adsorbate by finite differences in our DFT code, 2 runs (117 atoms): 452 to 565 s each on 16 vCPUs (AMD EPYC)."]}